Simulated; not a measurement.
{"formula": "FeV6Sb3O24", "space_group": "R3", "property": "orbital make-up of the electronic states", "method": {"name": "r²SCAN+U (U = 2.5 eV on Fe and 1 eV on V), with Löwdin's projections of the states", "program": "our DFT code", "known_error": "In our tests on eleven compounds of Cr to Ni, VASP's U, which acts on other orbitals than our DFT code's, gave the d states 1 to 9 points more of the valence edge, in one made the lowest empty state another band's, and moved the d states' centre up by up to 0.4 eV and the anion's p down by up to 0.6 in the five where those were compared, while another choice of orbitals often changes a share by 10 to 60% of itself."}, "notes": ["Our DFT code projects the states on free atoms' orbitals, made orthogonal by Löwdin's method, and our own script averages over energy, so counts and shares are approximate.", "A shell's centre is the mean energy of the middle 80% of its filled states, over all its element's atoms, and its marks are the means around their 10% and 90% points. Its count includes its share of the bonds, so a formally empty shell has one too.", "What a shell has below the lowest energy that is counted, as in the 2s bands of N, O and F, is left out, so its count can be short.", "Energies are from the valence-band top, and states are counted down to −12 eV, or −17 for Sb 5s. A shell may have gaps between its marks, so its centre is a mean and needn't be a level. Weight in a distant band can pull a mark far out, and the centre too.", "The U lowers the filled states of the shell that it acts on and raises the empty ones, so these figures depend on its size.", "The shares of the highest filled and the lowest empty state are means over any states that are degenerate with them. Those within 0.3 eV can differ, since a flatter band nearby can outweigh that state.", "The rest of the states lies in shells that aren't named, such as most elements' outer s, or in no orbital, as between the atoms. Most metals' empty p shells aren't projected on, so their neighbours' counts and shares take in part of that weight.", "These states are calculated without spin–orbit coupling, which would split Sb 5p.", "The remaining notes are on the crystal's structure and ground state.", "In our tests on oxides, the gap in r²SCAN with a U missed measured ones by 0.5 eV on average, and was about as often too wide as too narrow.", "r²SCAN+U can choose the wrong magnetic order, or give one to a crystal that really has none."], "caution": "The crystal's structure or ground state is in some doubt; see the notes after the results.", "values": {"filled_shells": {"Fe 3d": {"electrons_per_atom": 5.5, "centre_eV": -5.4, "lower_mark_eV": -6.4, "upper_mark_eV": -1.5}, "V 3d": {"electrons_per_atom": 2.9, "centre_eV": -3.04, "lower_mark_eV": -5.0, "upper_mark_eV": -1.6}, "Sb 5s": {"electrons_per_atom": 0.6, "centre_eV": -7.92, "lower_mark_eV": -8.0, "upper_mark_eV": -7.6}, "Sb 5p": {"electrons_per_atom": 1.0, "centre_eV": -4.9, "lower_mark_eV": -5.1, "upper_mark_eV": -3.2}, "O 2p": {"electrons_per_atom": 4.9, "centre_eV": -2.1, "lower_mark_eV": -4.8, "upper_mark_eV": -0.4}}, "shares_within_0.3_eV_of_the_valence_band_top_percent": {"O 2p": 95, "Fe 3d": 2, "V 3d": 2, "the rest": 1}, "shares_within_0.3_eV_of_the_conduction_band_bottom_percent": {"Fe 3d": 63, "V 3d": 26, "O 2p": 7, "Sb 5s": 2, "the rest": 3}, "shares_of_the_highest_filled_state_percent": {"O 2p": 92, "Fe 3d": 4, "V 3d": 1, "the rest": 2}, "shares_of_the_lowest_empty_state_percent": {"Fe 3d": 43, "V 3d": 39, "Sb 5s": 6, "O 2p": 6, "the rest": 5}, "other_spins_edge_below_the_valence_band_top_eV": 0.01, "other_spins_edge_above_the_conduction_band_bottom_eV": 0.35, "top_and_bottom_have_opposite_spins": true}, "structure": {"cell": {"a": 8.873, "c": 23.409}, "sites": [["Fe", "3a", 0, 0, -0.0039], ["V", "9b", 0.001, 0.2829, 0.1055], ["V", "9b", 0.0036, 0.718, 0.6042], ["Sb", "3a", 0, 0, 0.2095], ["Sb", "3a", 0, 0, 0.5006], ["Sb", "3a", 0, 0, 0.7141], ["O", "9b", -0.0162, 0.168, 0.7641], ["O", "9b", 0.0112, 0.1876, 0.0464], ["O", "9b", 0.0765, 0.8674, 0.2563], ["O", "9b", 0.0783, 0.8708, 0.5497], ["O", "9b", 0.1473, 0.6544, 0.6129], ["O", "9b", 0.1549, 0.6731, 0.3332], ["O", "9b", 0.2002, 0.4606, 0.8274], ["O", "9b", 0.206, 0.4585, 0.1197]], "relaxed_in": "r²SCAN+U (U = 2.5 eV on Fe and 1 eV on V)", "starting_structure": "a guess, made by putting other elements into another crystal's structure, and relaxing or resizing it with learned potentials"}, "ground_state": {"method": "r²SCAN+U", "program": "our DFT code", "energy_above_hull_meV_per_atom": 0, "magnetic_order": "ferromagnetic", "kind_of_order_is_decided_in_this_method": false}, "notes_on_the_results": {"notes": ["The remaining notes are on the crystal's structure and ground state.", "The magnetic order is undecided, since the lowest states are too close to rank with confidence. The spins lie 8.9 Å or more apart and hardly couple, so they would be paramagnetic at all but the lowest temperatures.", "The gap depends on the order: in r²SCAN+U and on the same k-points, another state, with opposed spins and no net moment, has a gap that is 0.05 eV wider."]}, "run_times": {"this_property": ["Our DFT code, r²SCAN+U single point with density of states (34 atoms, 4×4×4 k-mesh, 8×8×8 k-mesh for the density of states, spin-polarised): 6.3 min on 16 vCPUs (AMD EPYC)."]}}